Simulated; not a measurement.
{"formula": "Ag2GeSeS2", "space_group": "Cmc2_1", "property": "band gap", "method": {"name": "HSE06, without phonons or spin–orbit coupling, but for the values that name the coupling", "program": "dft", "known_error": "In our tests on 80 compounds of Cu or Ag, HSE06 missed the measured gap by 0.35 eV on average, and was usually too narrow."}, "values": {"band_gap_eV": 1.46, "gap_type": "direct", "valence_top_at": "Γ", "conduction_bottom_at": "Γ", "least_direct_gap_eV": 1.46, "band_gap_with_spin_orbit_eV": 1.44}, "structure": {"cell": {"a": 11.934, "b": 7.116, "c": 6.653}, "sites": [["Ag", "8b", 0.1677, 0.1425, 0], ["Ge", "4a", 0, 0.3343, 0.4588], ["Se", "4a", 0, 0.3472, 0.8301], ["S", "8b", 0.1555, 0.1912, 0.3757]], "relaxed_in": "r²SCAN", "starting_structure": "a calculated one, made by putting other elements into a structure from the Materials Project or the Crystallography Open Database and relaxing it with the learned potential PET-OMat"}, "ground_state": {"method": "r²SCAN", "program": "dft", "energy_above_hull_meV_per_atom": 8, "band_gap_eV": 0.8, "magnetic_order": "none"}, "notes_on_the_results": {"notes": ["The gap with spin–orbit coupling is HSE06's, less the 0.02 eV that the coupling takes from the gap in r²SCAN on this structure."]}, "run_times": {"this_property": ["HSE06 single point with band energies (12 atoms, 64 k-points, bands at 1 k-point): 2.1 min on 16 vCPUs (AMD EPYC).", "r²SCAN+SOC single point with band energies (12 atoms, 60 k-points, with a search for the band edges): 3.2 min on 16 vCPUs (AMD EPYC).", "Together these used 85 vCPU-minutes.", "Of these, the runs added for a study of the band edges with spin–orbit coupling used 51 vCPU-minutes."]}}